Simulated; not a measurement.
{"formula": "Y2O3", "space_group": "C2/m", "property": "point defect", "of": {"defect": "N on O's site", "site": ["O", "2a", 0, 0, 0]}, "method": {"name": "r²SCAN supercell at one k-point, searched from several starting structures in PBEsol, relaxed in VASP, given its energies by single points in our DFT code, corrected for its size, and set against HSE06's band edges", "program": "VASP 6.6.1 for the supercells' structures, with our DFT code for their energies, our DFT code for the band edges and the permittivity, and pydefect 0.10.1 for the correction", "known_error": "Twenty-four acceptors' levels were 0.26 eV from measured ones on average, and mostly too deep; formation energies were 0.5 eV off for Schottky and Frenkel pairs, nearly all in halides, and a like calculation of neutral oxygen vacancies was 0.8 eV off. All those tests but the oxygen vacancies' had VASP's energies for the supercells, and not our DFT code's. The cells weren't relaxed again in our DFT code, which would usually change the energies only slightly. A capture's relaxation and emission peak are more sensitive to that."}, "notes": ["No charge more positive than +3 was calculated, though it may reach one, so a level may be missing, and the formation energy too high. Only the nearest neighbours are listed, so longer bonds may be left out. HSE06 often makes so wide a gap too narrow, by a few tenths of an eV or, in the widest, by over 2 eV, so levels may lie further from one edge or both than is given, and one just inside the true gap may be missed. The edges' error also passes into the formation energies of charged states, and of those with a shallow or localised carrier.", "The remaining notes are on the crystal's structure and ground state.", "A real form can lie above another if it is made at high pressure or temperature. DFT can also misrank two forms, as r²SCAN puts rutile above anatase, and hcp Co above bcc.", "The gap in r²SCAN is typically 20 to 30% too narrow, by our tests."], "caution": "The crystal's structure or ground state is in some doubt; see the notes after the results.", "values": {"host_band_gap_eV": 5.61, "stable_charges": null, "transition_levels": [{"charges": "+3/0", "above_valence_band_eV": null, "below_conduction_band_eV": null}, {"charges": "0/-1", "above_valence_band_eV": 2.06, "below_conduction_band_eV": 3.55}], "formation_energy_with_fermi_level_at_valence_band_top_eV": {"+3": null, "+2": null, "+1": null, "0": 1.96, "-1": 4.02}, "formation_energy_with_fermi_level_in_mid_gap_eV": 1.21, "growth_for_these_energies": {"favours_the_defect": "most", "chemical_potentials_from_elements_at_0_K_eV": {"N": -1.03, "O": -4.47}, "in_equilibrium_with": ["N₂ gas at 1000 K and 1 bar", "solid YN from the Materials Project"]}, "unpaired_electrons": {"+3": null, "0": 1, "-1": 0}, "capture_of_a_carrier": {"charge_before": 0, "captures": "electron", "zero_phonon_line_eV": 3.55, "relaxation_energy_eV": null, "mean_phonon_energy_meV": null, "huang_rhys_factor": null, "classical_barrier_to_nonradiative_capture_eV": null, "emission_peak_if_radiative_eV": null, "emission_width_at_300_K_eV": null}}, "structure": {"cell": {"a": 13.947, "b": 3.489, "c": 8.613, "beta": 100.2}, "sites": [["Y", "4i", 0.1353, 0, 0.4875], ["Y", "4i", 0.1906, 0, 0.137], ["Y", "4i", 0.4671, 0, 0.1866], ["O", "2a", 0, 0, 0], ["O", "4i", 0.0291, 0, 0.6569], ["O", "4i", 0.2934, 0, 0.3767], ["O", "4i", 0.3254, 0, 0.0302], ["O", "4i", 0.3724, 0, 0.7177]], "relaxed_in": "r²SCAN", "starting_structure": "a calculated one from the Materials Project"}, "ground_state": {"method": "r²SCAN", "program": "our DFT code", "energy_above_hull_meV_per_atom": 34, "magnetic_order": "none"}, "notes_on_the_results": {"notes": ["Charges from +3 to −1 were calculated, in a supercell of 75 atoms whose images lie 10.2 Å apart. There, at one mean-value k-point, away from Γ, VASP relaxed 17 defect structures with PBEsol, and then, with r²SCAN, the best at each charge that the defect held. A relaxation stops, often at its first step in the second functional, once it is predicted to gain under 4 meV more in the first or 8 meV in the second, and that gain is counted. One that runs out of steps may have up to 50 meV left. The size correction (after Kumagai and Oba) uses a static permittivity of 17 to 26 by axis. Of three sites it is on the one that is lowest at a charge of −1, by 0.47 and 0.53 eV in PBEsol. Its other charges were started only there, and on another site its levels may differ. Of the five sites that O has, only three were calculated.", "Aligned by the mean electrostatic potential, HSE06's valence-band top lies 0.74 eV below r²SCAN's, and its conduction-band bottom 0.27 eV above r²SCAN's, whose gap is 4.59 eV with the supercell's settings. Unless it is said below, a deep level stays put while those edges move, so its depth changes by that edge's shift.", "The formation energies and levels are from single points in our DFT code with r²SCAN, at the same k-point, on the structures that VASP relaxed: the perfect cell's and the defect's at charges of +3, +2, +1, 0 and −1. The elements' energies are our DFT code's too, as the chemical potentials are. The structures, the spins, the orbitals that decide which states count and the relaxation that follows a capture are VASP's. So are r²SCAN's own gap and band edges above.", "At a charge of −1, it has 6 Y at 2.42 to 2.63 Å, where O had 6 Y at 2.47 to 2.71 Å. At a charge of 0, with one unpaired electron and 76% of the atoms' spin on one N, it has 6 Y at 2.51 to 2.74 Å and 4 O at 3.02 Å, where O had 6 Y at 2.47 to 2.71 Å and 4 O at 3.04 Å. At a charge of +3, it has 2 O at 1.48 Å and 3 Y at 2.22 to 2.57 Å, where O had 6 Y at 2.47 to 2.71 Å (of which 3 Y are now 3.72 to 4.27 Å away), and lies 1.7 Å off the site.", "At a charge of 0 the defect can capture an electron from the conduction-band bottom, which frees 3.55 eV. The energy that the atoms then give to phonons is too sensitive to the small forces that were left on the initial structure, so it isn't given, and nor is what follows from it. Any error in HSE06's gap passes into these energies.", "N₂ and O₂ are taken as no richer than at 1000 K and 1 bar, and all else is at 0 K. With the Fermi level near enough to the valence-band top, or less than 1.59 eV below the conduction-band bottom, its energy is below zero, so it would form until it had pushed the Fermi level back.", "With two or more holes, this defect may have a lower structure than the search found, since the atoms around it can then bond or move in more ways than were tried. So the values that this is likeliest to change aren't given, and the others are for the structures that were found.", "The remaining notes are on the crystal's structure and ground state.", "The crystal lies 34 meV per atom above another structure of this formula, a measured one (COD 1513300) in space group Ia-3."]}, "run_times": {"this_property": ["Our DFT code, r²SCAN single point, 7 runs: from 8 s (15 atoms, 60 k-points) to 7.6 min (75 atoms, 1 k-point, spin-polarised) on 4 vCPUs, summing to 14 min.", "Our DFT code, HSE06 single point with band energies (15 atoms, 36 k-points, bands at 3 k-points): 51 s on 16 vCPUs (AMD EPYC).", "Our DFT code, r²SCAN single point with band energies (15 atoms, 108 k-points, bands at 4 k-points): 9 s on 4 vCPUs (AMD EPYC).", "Our DFT code, r²SCAN DFPT Γ-point phonons, permittivity and Born charges with their ground state (15 atoms, 60 k-points, further k-points of its own for the field's response): 31 s on 16 vCPUs (Intel Xeon).", "pydefect, finite-size charge corrections, 21 runs: 2 to 3 s each on 4 vCPUs, summing to 45 s.", "Its runs, timed or not, include those on the perfect crystal, and any on an element, but not those behind its hull of competing phases."]}}